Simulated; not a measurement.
{"formula": "Rb2PdI2Cl2", "space_group": "Pmm2", "property": "band gap", "method": {"name": "HSE06, without phonons or spin–orbit coupling, but for the values that name the coupling", "program": "dft", "known_error": "We have no test on such crystals, and in our tests on nine compounds of Pd, Pt or Ir without moments, none an oxide, fluoride or chloride, HSE06 missed the measured gap by 0.3 eV on average, either way."}, "notes": ["The change that spin–orbit coupling makes to the gap is from HSE06 made self-consistent with it.", "Coordinates of k are in the reciprocal axes of the conventional cell."], "structure": {"cell": {"a": 4.457, "b": 7.651, "c": 7.627}, "sites": [["Rb", "1a", 0, 0, 0], ["Rb", "1b", 0, 0.5, 0.3987], ["Pd", "1c", 0.5, 0, 0.4517], ["I", "2h", 0.5, 0.2394, 0.6916], ["Cl", "2h", 0.5, 0.2198, 0.2311]], "relaxed_in": "r²SCAN+rVV10", "starting_structure": "a calculated one from the Open Quantum Materials Database"}, "values": {"band_gap_eV": 1.96, "gap_type": "indirect", "valence_top_at": "zone-boundary point k = (0.5, 0, 0)", "conduction_bottom_at": "zone-boundary point k = (0, 0.5, 0.5)", "least_direct_gap_eV": 2.17, "least_direct_gap_at": "zone-boundary point k = (0, 0.5, 0.5)", "band_gap_with_spin_orbit_eV": 1.84, "least_direct_gap_with_spin_orbit_eV": 2.08}, "ground_state": {"method": "r²SCAN+rVV10", "program": "dft", "energy_above_hull_meV_per_atom": 53, "band_gap_eV": 1.13, "band_gap_with_spin_orbit_eV": 1.05, "magnetic_order": "none"}, "run_times": {"this_property": ["HSE06 single point with band energies (7 atoms, 54 k-points, bands at 6 k-points): 18 s on 16 vCPUs (Intel Xeon).", "HSE06 single point (7 atoms, 16 k-points): 10 s on 16 vCPUs (Intel Xeon).", "HSE06+SOC single point (7 atoms, 16 k-points): 65 s on 16 vCPUs (Intel Xeon).", "Together these used 25 vCPU-minutes."]}}